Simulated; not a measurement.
{"formula": "MoTeO6", "space_group": "R-3", "property": "point defect", "of": {"defect": "Tb on Mo's site"}, "method": {"name": "HSE06 supercell at one k-point, with the atoms held where r²SCAN left them after a search in PBEsol, and corrected for its size, with the 4f electrons of Tb held in the core, as many as Tb³⁺ has", "program": "VASP 6.6.1, with our DFT code for the band gap and the permittivities, and pydefect 0.10.1 for the correction", "known_error": "This sort of defect wasn't checked systematically, but donors' levels deeper than 0.1 eV were 0.3 eV from measured ones on average, and anion vacancies' 0.5 eV; any level at which the 4f shell of Tb gains or loses an electron is missing, and so is any charge that needs one."}, "notes": ["Charges from +3 to −3 were calculated, in a supercell of 64 atoms whose images lie 10.1 Å apart. There, at one mean-value k-point, away from Γ, VASP relaxed 29 defect structures with PBEsol, and then, with r²SCAN, the best at each charge that the defect held. A relaxation stops, often at its first step in the second functional, once it is predicted to gain under 4 meV more in the first or 8 meV in the second, and that gain is counted. One that runs out of steps may have up to 50 meV left. The size correction (after Kumagai and Oba) uses a static permittivity of 50 to 61 by axis.", "VASP then ran HSE06 on seven of the defect's structures and on the perfect cell, with the atoms held. Those are the states that were stable in r²SCAN or might become so, and the hybrid hasn't tested any other charge. The valence-band top is the perfect cell's highest level, moved by r²SCAN's step from its k-point to the true top, and the gap of 2.9 eV is HSE06's by our DFT code. These values leave out spin–orbit coupling, which hardly changes the ground state's gap.", "This Tb has no valence electron left to give once the defect's charge is −3, so at +1 and +3 the further holes are on the host's atoms. Only the nearest neighbours are listed, so longer bonds may be left out.", "In such a compound of Mo, HSE06's gap may be too wide as well as too narrow, and the levels' depths err with it.", "The remaining notes are on the crystal's structure and ground state.", "The gap in r²SCAN is typically 20 to 30% too narrow, by our tests."], "caution": "Some of these results are doubtful; see the notes after them.", "structure": {"cell": {"a": 5.05, "c": 13.12}, "sites": [["Mo", "3a", 0, 0, 0], ["Te", "3b", 0, 0, 0.5], ["O", "18f", -0.0002, 0.3927, 0.2506]], "relaxed_in": "r²SCAN", "starting_structure": "a calculated one from the Alexandria database"}, "values": {"host_band_gap_eV": 2.87, "stable_charges": null, "transition_levels": [{"charges": "+3/+1", "above_valence_band_eV": 1.64, "below_conduction_band_eV": 1.23}, {"charges": "+1/-3", "above_valence_band_eV": null, "below_conduction_band_eV": null}]}, "ground_state": {"method": "r²SCAN", "program": "our DFT code", "energy_above_hull_meV_per_atom": 56, "magnetic_order": "none"}, "notes_on_the_results": {"notes": ["As the Fermi level rises through the gap, the defect's charge seems to go from +3 to +1, then −3. (+3/+1) lies 1.64 eV above the valence-band top and 1.23 eV below the conduction-band bottom. It takes more than one electron at once (negative U), and there the charge +2 lies 0.43 eV higher. (+1/−3) isn't settled: at a charge of 0, not every starting structure settled in the search for a distortion that traps its electron. Whatever that state's energy, the charges +1 and −1 cross 2.58 eV above the valence-band top and 0.29 eV below the conduction-band bottom, so the donor level is at least that deep. The charge of −3 may not be stable at all, since the state at a charge of 0 may lie lower.", "Counting from the valence-band top, the study from r²SCAN's energies, in the same gap, has (+3/+1) at 1.57 eV; (+1/−3) unsettled at 1.67 eV.", "At a charge of −3, it has 6 O at 2.16 Å, where Mo had 6 O at 1.90 Å. At a charge of +1, it has 6 O at 2.09 to 2.54 Å, where Mo had 6 O at 1.90 Å, and lies 0.3 Å off the site, and one O atom has moved 2.1 Å off its site, and two O have formed a bond of 1.42 Å. At a charge of +3, it has 5 O at 2.10 to 2.43 Å, where Mo had 6 O at 1.90 Å (of which 1 O is now 2.57 Å away), and lies 0.3 Å off the site, and one O atom has moved 2.1 Å off its site, and two O have formed a bond of 1.41 Å.", "At a charge of +2, HSE06 leaves a force of 1.4 eV/Å, net of any in the perfect cell, on an atom of a localised state that misses being stable by 0.43 eV, so that state might gain up to some tenths of an eV by relaxing.", "The 4f electrons of Tb are held in the core, so any band edge, level or trapping that they would bring is left out. Not every starting structure settled in the search for a distortion that traps an electron at a charge of +1, so a lower state at a charge of 0 may have been missed.", "These further numbers aren't settled. By HSE06's own states, at +3, +2, +1, 0, −1, −2 and −3, (+1/−3) lies 1.13 eV below the conduction-band bottom, and (+1/0) lies 1.32 eV inside the conduction band."]}, "run_times": {"this_property": ["Our DFT code, r²SCAN single point (8 atoms, 98 k-points): 6 s on 4 vCPUs (Intel Xeon).", "Our DFT code, HSE06 single point with band energies (8 atoms, 98 k-points, bands at 3 k-points): 28 s on 16 vCPUs (Intel Xeon).", "Our DFT code, r²SCAN single point with band energies (8 atoms, 6×6×6 k-mesh, bands at 4 k-points): 7 s on 4 vCPUs (Intel Xeon).", "Our DFT code, r²SCAN DFPT Γ-point phonons, permittivity and Born charges with their ground state (8 atoms, 162 k-points, further k-points of its own for the field's response): 69 s on 16 vCPUs (Intel Xeon).", "pydefect, finite-size charge corrections, 37 runs: 2 to 3 s each on 4 vCPUs, summing to 88 s.", "Its runs, timed or not, include those on the perfect crystal, and the semilocal search for the defect's structures."]}}